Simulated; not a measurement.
{"formula": "Rb2Pt3PuS6", "space_group": "Fmmm", "property": "magnetic ground state among collinear orders", "method": {"name": "r²SCAN+rVV10", "program": "dft", "known_error": "On compounds of Ce, Yb and the actinides in our tests, it told rightly whether a magnet has a net moment or is an antiferromagnet in 29 of 41, and gave moments to 30 of 43 that have no magnetic order."}, "notes": ["The moments are spins alone, and a site's is that within a sphere whose radius is about 0.4 of its atom's shortest bond.", "A label such as S1 counts that element's sites, in the structure's order.", "A partly filled 5f shell has several states in r²SCAN, and a calculation can end in one that is up to 0.1 eV per atom above the lowest, with another gap and another ranking of the magnetic orders.", "The moments on plutonium are the spins alone, without the orbital moment, which opposes the spin and is usually as large or larger. The real moments on plutonium, and their order, may be quite different, or they may vanish. With five 5f electrons plutonium's real moment is about 1 μB at most, and with six it is zero, so a larger spin here doesn't mean a larger real moment.", "The fillings of the 5f orbitals in these states weren't compared, so some of the difference between them may not be a coupling of the spins.", "r²SCAN puts the filled 5f levels of plutonium too high and the empty ones too low, so the real gap may be much wider than r²SCAN's.", "The ground state leaves out spin–orbit coupling, which may narrow its gap."], "caution": "Some of these results are doubtful; see the notes after them.", "values": {"magnetic_order": "antiferromagnetic", "kind_of_order_is_decided_in_this_method": true, "net_moment_μB_per_formula_unit": 0.0, "site_moments_μB": {"Pu": [4.16, -4.16], "S1": [0.04, -0.04], "S2": [0.04, -0.04]}, "list_of_orders": [{"order": "the ground state's order (spins opposed in all of the Pu–Pu pairs at 5.56 Å, all at 5.66 Å and all at 7.66 Å)", "energy_meV_per_magnetic_atom": -27}, {"order": "spins opposed in all of the Pu–Pu pairs at 5.56 Å, all at 5.66 Å and none at 7.66 Å", "energy_meV_per_magnetic_atom": -27}, {"order": "spins opposed in half of the Pu–Pu pairs at 5.56 Å, all at 5.66 Å and half at 7.66 Å", "energy_meV_per_magnetic_atom": -17.8}, {"order": "spins opposed in all of the Pu–Pu pairs at 5.56 Å, none at 5.66 Å and all at 7.66 Å", "energy_meV_per_magnetic_atom": -16.1}, {"order": "parallel spins", "energy_meV_per_magnetic_atom": 0}]}, "structure": {"cell": {"a": 9.689, "b": 14.308, "c": 16.8}, "sites": [["Rb", "8f", 0.25, 0.25, 0.25], ["Rb", "8h", 0, 0.1948, 0], ["Pt", "8g", 0.3304, 0, 0], ["Pt", "16n", 0.1641, 0, 0.1595], ["Pu", "8i", 0, 0, 0.3315], ["S", "16m", 0, 0.112, 0.1984], ["S", "32p", 0.1916, 0.1131, 0.3999]], "relaxed_in": "r²SCAN+rVV10", "starting_structure": "a guess, made by putting other elements into another crystal's structure, and relaxing or resizing it with learned potentials"}, "ground_state": {"method": "r²SCAN+rVV10", "program": "dft", "energy_above_hull_meV_per_atom": 0}, "notes_on_the_results": {"notes": ["By their coarse meshes of k-points, the list's energies can be several meV off.", "Spins are opposed in all of the Pu–Pu pairs at 5.56 Å and in all at 5.66 Å. The spins form alternating (001) layers, 2.7 to 5.7 Å apart.", "This is the lowest state found from ten collinear starts. The list's distances and energies, per Pu, are from rougher runs with fewer k-points, on the structure relaxed from parallel spins. With the full k-points, and relaxed only where that promised a gain, this state lies 27 meV per Pu below parallel spins. Relaxing this order promised next to no gain, so its structure is the one to which the parallel start relaxed. The list leaves out further states, from −16.1 up.", "Its bands and formation energy have no values with spin–orbit coupling, since the further runs for that didn't find the crystal's gap again, even without the coupling.", "The sizes of their spin moments in μB with the coupling, and in brackets without it, are: Pu 3.92 (4.10)."]}}